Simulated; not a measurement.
{"formula": "LiNbBr6", "space_group": "R-3", "property": "spin–orbit splittings at the band edges", "method": {"name": "r²SCAN with spin–orbit coupling", "program": "dft", "known_error": "In our tests on 11 semiconductors with no atom heavier than tellurium, r²SCAN's split-off energies were typically 5% under the measured ones (in Carrier and Wei, arXiv:cond-mat/0403409), while its gaps are usually too narrow, and its spin splittings have had only one test against measurement (Sakano et al., arXiv:1205.3005)."}, "notes": ["The bands, and so the gap, were made self-consistent with spin–orbit coupling, with no atom moved.", "The crystal has an inversion, which with time reversal keeps every level twofold, so no band's spins are split.", "Coordinates of k are in the reciprocal axes of the conventional cell.", "The remaining notes are on the crystal's structure and ground state.", "The gap of a halide in r²SCAN+rVV10 is typically 25 to 35% too narrow, by our tests."], "values": {"r²SCAN_gap_without_the_coupling_eV": 1.5, "r²SCAN_gap_with_the_coupling_eV": 1.35, "valence_top_at": "Γ", "conduction_bottom_at": "zone-boundary point k = (0.5, 0, 0.5)", "valence_spin_splitting_meV": 0, "valence_spin_splitting_coefficient_α_eV_Å": 0, "conduction_spin_splitting_meV": 0, "conduction_spin_splitting_coefficient_α_eV_Å": 0}, "structure": {"cell": {"a": 6.512, "c": 17.845}, "sites": [["Li", "3a", 0, 0, 0], ["Nb", "3b", 0, 0, 0.5], ["Br", "18f", -0.0051, 0.3155, 0.581]], "relaxed_in": "r²SCAN+rVV10", "starting_structure": "a calculated one from the Alexandria database"}, "ground_state": {"method": "r²SCAN+rVV10", "program": "dft", "energy_above_hull_meV_per_atom": 35, "magnetic_order": "none"}, "notes_on_the_results": {"notes": ["Without the coupling, the valence edge at Γ has three levels within 142 meV. With it, the second pair of levels there lies 108 meV lower than the first, and the third 491 meV lower. The closest fit to one threefold level has a split-off energy of 423 meV. That doesn't count as a value, since without the coupling another level lies 351 meV lower, and the coupling here may be strong enough to mingle the two.", "Without the coupling, the conduction edge isn't a threefold level that lies clear of the other bands, so it gets no split-off energy."]}, "run_times": {"this_property": ["r²SCAN single point, 2 runs (8 atoms): 9 s (50 k-points) and 11 s (6×6×6 k-mesh) on 4 vCPUs (Intel Xeon).", "r²SCAN single point with band energies, 3 runs (8 atoms, 50 k-points): from 9 s (bands at 15 k-points) to 12 s (bands at 25 k-points) on 4 vCPUs (Intel Xeon), summing to 33 s.", "r²SCAN+SOC single point with band energies (8 atoms, 50 k-points, with a search for the band edges over many further k-points): 6 s on 16 vCPUs (Intel Xeon).", "Together these used 5.1 vCPU-minutes."]}}